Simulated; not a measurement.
{"formula": "Sr2Pt4GaAl3", "space_group": "P-4m2", "property": "orbital make-up of the electronic states", "method": {"name": "r²SCAN, with Löwdin's projections of the states", "program": "our DFT code", "known_error": "In our tests on 61 crystals, our DFT code and VASP agreed within 0.05 eV on a centre and 1 point on a share nine times in ten, but another choice of orbitals often changes a share by 10 to 60% of itself, and typically moves a centre by 0.1 eV, or by 0.3 for an early metal's d and 0.7 for a metal's p."}, "notes": ["Our DFT code projects the states on free atoms' orbitals, made orthogonal by Löwdin's method, and our own script averages over energy, so counts and shares are approximate.", "A shell's centre is the mean energy of the middle 80% of its filled states, over all its element's atoms, and its marks are the means around their 10% and 90% points. Its count includes its share of the bonds, so a formally empty shell has one too.", "Energies are from the Fermi level, and states are counted down to −12 eV, or −17 for Ga 4s, Ga 4p and Al 3p. A shell may have gaps between its marks, so its centre is a mean and needn't be a level. Weight in a distant band can pull a mark far out, and the centre too.", "Densities of states are of both spins, and are converged to about 5%, except beside narrow peaks and in dips. Those at the Fermi level are averaged over about 0.1 eV, so beside a steep edge they take in its tail.", "The rest of the states lies in shells that aren't named, such as most elements' outer s, or in no orbital, as between the atoms. Most metals' empty p shells aren't projected on, so their neighbours' counts and shares take in part of that weight.", "The empty d shell of Sr is projected on for the shares, and not for the counts.", "The d shell of Sr is wide enough to take in part of the neighbours' states, so its weight at the Fermi level can be too high.", "These states are calculated without spin–orbit coupling, which would split Pt 5d."], "values": {"filled_shells": {"Pt 5d": {"electrons_per_atom": 9.2, "centre_eV": -3.71, "lower_mark_eV": -5.2, "upper_mark_eV": -2.4}, "Ga 4s": {"electrons_per_atom": 1.3, "centre_eV": -6.61, "lower_mark_eV": -8.9, "upper_mark_eV": -1.6}, "Ga 4p": {"electrons_per_atom": 2.3, "centre_eV": -3.4, "lower_mark_eV": -6.8, "upper_mark_eV": -0.4}, "Al 3p": {"electrons_per_atom": 2.2, "centre_eV": -3.37, "lower_mark_eV": -6.5, "upper_mark_eV": -0.5}}, "states_at_the_fermi_level_per_eV_per_atom": 0.46, "mean_states_per_eV_per_atom_in_ranges_from_the_fermi_level": {"−1.5 to 0 eV": 0.35, "−0.3 to 0 eV": 0.47, "0 to 0.3 eV": 0.49, "0 to 1.5 eV": 0.44}, "shares_at_the_fermi_level_percent": {"Al 3p": 28, "Pt 5d": 25, "Sr 4d": 17, "Ga 4p": 13, "Ga 4s": 1, "the rest": 16}, "states_at_the_fermi_level_per_eV_per_atom_of_its_element": {"Sr 4d": 0.4, "Pt 5d": 0.28, "Ga 4s": 0.053, "Ga 4p": 0.59, "Al 3p": 0.42}}, "structure": {"cell": {"a": 4.429, "c": 10.056}, "sites": [["Sr", "2g", 0, 0.5, 0.2464], ["Pt", "1a", 0, 0, 0], ["Pt", "1b", 0.5, 0.5, 0], ["Pt", "2g", 0, 0.5, 0.6291], ["Ga", "1c", 0.5, 0.5, 0.5], ["Al", "1d", 0, 0, 0.5], ["Al", "2g", 0, 0.5, 0.8798]], "relaxed_in": "r²SCAN", "starting_structure": "a calculated one from the Alexandria database"}, "ground_state": {"method": "r²SCAN", "program": "our DFT code", "energy_above_hull_meV_per_atom": 7, "magnetic_order": "none"}, "notes_on_the_results": {"notes": ["Within 1.5 eV of the Fermi level the density of states, per eV and atom and averaged over about 0.1 eV, is highest (0.52) at +0.25 eV. Within 1.5 eV of the Fermi level it is lowest (0.23) at −1.25 eV."]}, "run_times": {"this_property": ["Our DFT code, r²SCAN single point with density of states, 2 runs (10 atoms, 256 k-points, 1,575-point k-mesh for the density of states): 27 to 29 s each on 16 vCPUs (AMD EPYC).", "Of these, the runs added for the analysis of the shells (methods run: r²SCAN) used 7.7 vCPU-minutes.", "Of these, the runs added for the analysis of the Fermi level (methods run: r²SCAN) used 7.2 vCPU-minutes.", "A calculation may also rest on runs that weren't added for it."]}}